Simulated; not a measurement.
{"formula": "Ca2Hf7O16", "space_group": "R-3", "property": "point defect", "of": {"defect": "Al on Hf's site", "site": ["Hf", "18f", 0.0016, 0.3725, 0.8859]}, "method": {"name": "HSE06 supercell at one k-point, with the atoms held where r²SCAN left them after a search in PBEsol, and corrected for its size", "program": "VASP 6.6.1, with our DFT code for the band gap and the permittivities, and pydefect 0.10.1 for the correction", "known_error": "Only two deep acceptors' levels were checked, which were 0.06 and 0.13 eV deeper than measured; it binds localised holes less deeply than our study in r²SCAN, by up to 2 eV in the widest gaps."}, "notes": ["Charges from +1 to −1 were calculated, in a supercell of 75 atoms whose images lie 9.5 Å apart. There, at one mean-value k-point, away from Γ, VASP relaxed eleven defect structures with PBEsol, and then, with r²SCAN, the best at each charge that the defect held. A relaxation stops, often at its first step in the second functional, once it is predicted to gain under 4 meV more in the first or 8 meV in the second, and that gain is counted. One that runs out of steps may have up to 50 meV left. The size correction (after Kumagai and Oba) uses a static permittivity of 18.3 to 18.9 by axis. Of two sites it is on the one that is lowest at a charge of −1, by 0.77 eV in PBEsol. Its other charges were started only there, and on another site its levels may differ.", "VASP then ran HSE06 on four of the defect's structures and on the perfect cell, with the atoms held. Those are the states that were stable in r²SCAN or might become so, and the hybrid hasn't tested any other charge. The valence-band top is the perfect cell's highest level, moved by r²SCAN's step from its k-point to the true top, and the gap of 6.0 eV is HSE06's by our DFT code. These values leave out spin–orbit coupling, which hardly changes the ground state's gap.", "This Al has no valence electron left to give once the defect's charge is −1, so at +1 the further holes are on the host's atoms. Only the nearest neighbours are listed, so longer bonds may be left out.", "The remaining notes are on the crystal's structure and ground state.", "The gap in r²SCAN is typically 20 to 30% too narrow, by our tests."], "caution": "Some of these results are doubtful; see the notes after them.", "structure": {"cell": {"a": 6.327, "c": 26.355}, "sites": [["Ca", "6c", 0, 0, 0.3333], ["Hf", "3a", 0, 0, 0], ["Hf", "18f", 0.0016, 0.3725, 0.8859], ["O", "6c", 0, 0, 0.238], ["O", "6c", 0, 0, 0.4263], ["O", "18f", 0.0076, 0.2882, 0.9596], ["O", "18f", 0.0135, 0.2876, 0.1361]], "relaxed_in": "r²SCAN", "starting_structure": "a calculated one from the Materials Project"}, "values": {"host_band_gap_eV": 5.98, "stable_charges": [1, 0, -1], "transition_levels": [{"charges": "+1/0", "above_valence_band_eV": 0.72, "below_conduction_band_eV": 5.26}, {"charges": "0/-1", "above_valence_band_eV": 0.82, "below_conduction_band_eV": 5.16}]}, "ground_state": {"method": "r²SCAN", "program": "our DFT code", "energy_above_hull_meV_per_atom": 3, "magnetic_order": "none"}, "notes_on_the_results": {"notes": ["As the Fermi level rises through the gap, the defect's charge goes from +1 to 0, then −1. (+1/0) lies 0.72 eV above the valence-band top and 5.26 eV below the conduction-band bottom. (0/−1) lies 0.82 eV above the valence-band top and 5.16 eV below the conduction-band bottom.", "Counting from the valence-band top, the study from r²SCAN's energies, in the same gap, has (+1/0) unsettled at 0.02 eV; (0/−1) at 1.21 eV. That study's energy at a charge of 0 isn't plain r²SCAN's, whose self-interaction tends to spread a carrier. The trapped hole's energy is taken from its orbital, as calculated in the same structure without that carrier.", "At a charge of −1, it has 6 O at 1.86 to 2.06 Å, where Hf had 7 O at 2.02 to 2.27 Å (of which 1 O is now 3.10 Å away), and lies 0.3 Å off the site. At a charge of 0, with one unpaired electron and 76% of the atoms' spin on one O, it has 6 O at 1.89 to 2.01 Å, where Hf had 7 O at 2.02 to 2.27 Å (of which 1 O is now 3.03 Å away), and lies 0.3 Å off the site. At a charge of +1, it has 6 O at 1.82 to 2.04 Å, where Hf had 7 O at 2.02 to 2.27 Å (of which 1 O is now 3.04 Å away), and lies 0.5 Å off the site, and one O atom has moved 1.0 Å off its site, and two O have formed a bond of 1.53 Å.", "At a charge of +1, HSE06 leaves a force of 1.0 eV/Å, net of any in the perfect cell, on an atom, so that state might gain up to some tenths of an eV by relaxing. With self-interaction taken out, the study in r²SCAN traps a hole 1.21 eV from the valence-band top, at a charge of 0. Methods can differ by half an eV or more on such a carrier, even on one structure.", "The charge 0 is stable by only 0.05 eV, which is within this method's error, so it may not be stable at all. In the study in r²SCAN, the last hole at a charge of +1 is bound hardly more deeply, if at all, than one that traps itself in the perfect crystal, which gains 0.66 eV with its self-interaction avoided. So it may belong or pass to the host, and that charge may not be stable. HSE06 often makes so wide a gap too narrow, by a few tenths of an eV or, in the widest, by over 2 eV, so levels may lie further from one edge or both than is given, and one just inside the true gap may be missed."]}, "run_times": {"this_property": ["Our DFT code, r²SCAN single point (25 atoms, 32 k-points): 12 s on 4 vCPUs (Intel Xeon 6975P-C).", "Our DFT code, HSE06 single point with band energies (25 atoms, 25 k-points, bands at 2 k-points): 86 s on 16 vCPUs (AMD EPYC).", "Our DFT code, r²SCAN single point with band energies (25 atoms, 81 k-points, bands at 4 k-points): 24 s on 4 vCPUs (Intel Xeon 6975P-C).", "Our DFT code, r²SCAN DFPT Γ-point phonons, permittivity and Born charges with their ground state (25 atoms, 32 k-points, further k-points of its own for the field's response): 3.0 min on 4 vCPUs (AMD EPYC 9R45).", "pydefect, finite-size charge corrections, 23 runs: 2 to 3 s each on 4 vCPUs (AMD EPYC), summing to 50 s.", "Its runs, timed or not, include those on the perfect crystal, and the semilocal search for the defect's structures."]}}